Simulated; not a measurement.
{"formula": "TlCuTeSe3", "space_group": "Cmcm", "property": "orbital make-up of the electronic states", "method": {"name": "r²SCAN+rVV10, with Löwdin's projections of the states", "program": "our DFT code", "known_error": "In our tests on 61 crystals, our DFT code and VASP agreed within 0.05 eV on a centre and 1 point on a share nine times in ten, but another choice of orbitals often changes a share by 10 to 60% of itself, and typically moves a centre by 0.1 eV, or by 0.3 for an early metal's d and 0.7 for a metal's p."}, "notes": ["Our DFT code projects the states on free atoms' orbitals, made orthogonal by Löwdin's method, and our own script averages over energy, so counts and shares are approximate.", "A shell's centre is the mean energy of the middle 80% of its filled states, over all its element's atoms, and its marks are the means around their 10% and 90% points. Its count includes its share of the bonds, so a formally empty shell has one too.", "Energies are from the Fermi level, and states are counted down to −12 eV, or −17 for Tl 6s, Tl 6p, Te 5s, Te 5p and Se 4p. A shell may have gaps between its marks, so its centre is a mean and needn't be a level. Weight in a distant band can pull a mark far out, and the centre too.", "Densities of states are of both spins, and are converged to about 5%, except beside narrow peaks and in dips. Those at the Fermi level are averaged over about 0.1 eV, so beside a steep edge they take in its tail.", "The rest of the states lies in shells that aren't named, such as most elements' outer s, or in no orbital, as between the atoms. Most metals' empty p shells aren't projected on, so their neighbours' counts and shares take in part of that weight.", "These states are calculated without spin–orbit coupling, which would split Se 4p, Te 5p and Tl 6p."], "values": {"filled_shells": {"Tl 6s": {"electrons_per_atom": 1.9, "centre_eV": -4.95, "lower_mark_eV": -6.5, "upper_mark_eV": -1.6}, "Tl 6p": {"electrons_per_atom": 1.1, "centre_eV": null, "lower_mark_eV": null, "upper_mark_eV": -0.8}, "Cu 3d": {"electrons_per_atom": 9.7, "centre_eV": -2.07, "lower_mark_eV": -3.3, "upper_mark_eV": -0.8}, "Te 5s": {"electrons_per_atom": 1.9, "centre_eV": -11.74, "lower_mark_eV": -15.0, "upper_mark_eV": -4.4}, "Te 5p": {"electrons_per_atom": 3.3, "centre_eV": null, "lower_mark_eV": null, "upper_mark_eV": -1.4}, "Se 4p": {"electrons_per_atom": 4.5, "centre_eV": -2.99, "lower_mark_eV": -5.9, "upper_mark_eV": -0.7}}, "states_at_the_fermi_level_per_eV_per_atom": 0.32, "mean_states_per_eV_per_atom_in_ranges_from_the_fermi_level": {"−1.5 to 0 eV": 0.81, "−0.3 to 0 eV": 0.5, "0 to 0.3 eV": 0.2, "0 to 1.5 eV": 0.2}, "shares_at_the_fermi_level_percent": {"Se 4p": 53, "Cu 3d": 22, "Te 5p": 10, "Tl 6s": 4, "Te 5s": 3, "Tl 6p": 3, "the rest": 4}, "states_at_the_fermi_level_per_eV_per_atom_of_its_element": {"Tl 6s": 0.079, "Tl 6p": 0.063, "Cu 3d": 0.42, "Te 5s": 0.066, "Te 5p": 0.19, "Se 4p": 0.34}}, "structure": {"cell": {"a": 4.024, "b": 13.055, "c": 11.18}, "sites": [["Tl", "4c", 0, 0.271, 0.25], ["Cu", "4c", 0, 0.582, 0.25], ["Te", "4a", 0, 0, 0], ["Se", "4c", 0, 0.9681, 0.25], ["Se", "8f", 0, 0.3556, 0.5459]], "relaxed_in": "r²SCAN+rVV10", "starting_structure": "a calculated one from the Alexandria database"}, "ground_state": {"method": "r²SCAN+rVV10", "program": "our DFT code", "energy_above_hull_meV_per_atom": 24, "magnetic_order": "none"}, "notes_on_the_results": {"notes": ["Part of Tl 6p lies far down, among the s bands, which pull its lower mark down to −13.8 eV, and can pull its centre too, which comes out at −4.61 eV, so neither is given as a value.", "Part of Te 5p lies far down, among the s bands, which pull its lower mark down to −10.0 eV, and can pull its centre too, which comes out at −4.64 eV, so neither is given as a value.", "Within 1.5 eV of the Fermi level the density of states, per eV and atom and averaged over about 0.1 eV, is highest (1.29) at −1.25 eV. Within 1.5 eV of the Fermi level it is lowest (0.100) at +0.40 eV."]}, "run_times": {"this_property": ["Our DFT code, r²SCAN+rVV10 single point with density of states (12 atoms, 324 k-points, 1,734-point k-mesh for the density of states): 1.9 min on 16 vCPUs (Intel Xeon)."]}}